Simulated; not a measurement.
{"formula": "Mg2Ni3Sn", "space_group": "P6_3/mmc", "property": "Bader charges", "method": {"name": "r²SCAN, with Bader's analysis of the density", "program": "our DFT code", "known_error": "In our tests on over 100 crystals, our DFT code's and VASP's mean charges of an element differed by 0.01 e in the median, and by about 0.3 e at most, in perchlorates, where our DFT code's match a calculation with all the electrons."}, "notes": ["A Bader charge is not an oxidation state: in a salt it's usually smaller, and in an alloy it also counts how the atoms share the space.", "Our own script averages the atoms' charges, and gives any maximum of the density on a bond between two like atoms of a non-metal or metalloid to those atoms.", "Electrons between the atoms, as in an electride, count as an atom's unless the density has a maximum there.", "The values leave out spin–orbit coupling."], "structure": {"cell": {"a": 5.098, "c": 7.92}, "sites": [["Mg", "4f", "1/3", "2/3", 0.0693], ["Ni", "6h", 0.8218, 0.6436, 0.25], ["Sn", "2a", 0, 0, 0]], "relaxed_in": "r²SCAN", "starting_structure": "a calculated one from the Open Quantum Materials Database"}, "values": {"mean_charges_e": {"Mg": 1.58, "Ni": -0.91, "Sn": -0.42}, "mean_basin_volumes_Å3": {"Mg": 6.0, "Ni": 18.2, "Sn": 22.6}}, "ground_state": {"method": "r²SCAN", "program": "our DFT code", "energy_above_hull_meV_per_atom": 7, "magnetic_order": "none"}, "run_times": {"this_property": ["Our DFT code, r²SCAN single point with Bader charges (12 atoms, 700 k-points): 43 s on 4 vCPUs (Intel Xeon)."]}}